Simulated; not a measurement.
{"formula": "BiPd2O4", "space_group": "P-1", "property": "orbital make-up of the electronic states", "method": {"name": "r²SCAN, with Löwdin's projections of the states", "program": "our DFT code", "known_error": "In our tests on 61 crystals, our DFT code and VASP agreed within 0.05 eV on a centre and 1 point on a share nine times in ten, but another choice of orbitals often changes a share by 10 to 60% of itself, and typically moves a centre by 0.1 eV, or by 0.3 for an early metal's d and 0.7 for a metal's p."}, "notes": ["Our DFT code projects the states on free atoms' orbitals, made orthogonal by Löwdin's method, and our own script averages over energy, so counts and shares are approximate.", "A shell's centre is the mean energy of the middle 80% of its filled states, over all its element's atoms, and its marks are the means around their 10% and 90% points. Its count includes its share of the bonds, so a formally empty shell has one too.", "What a shell has below the lowest energy that is counted, as in the 2s bands of N, O and F, is left out, so its count can be short.", "Energies are from the Fermi level, and states are counted down to −12 eV, or −17 for Bi 6s. A shell may have gaps between its marks, so its centre is a mean and needn't be a level. Weight in a distant band can pull a mark far out, and the centre too.", "Densities of states are of both spins, and are converged to about 5%, except beside narrow peaks and in dips. Those at the Fermi level are averaged over about 0.1 eV, so beside a steep edge they take in its tail.", "The rest of the states lies in shells that aren't named, such as most elements' outer s, or in no orbital, as between the atoms. Most metals' empty p shells aren't projected on, so their neighbours' counts and shares take in part of that weight.", "These states are calculated without spin–orbit coupling, which would split Bi 6p."], "values": {"filled_shells": {"Bi 6s": {"electrons_per_atom": 1.8, "centre_eV": -10.0, "lower_mark_eV": -11.5, "upper_mark_eV": -3.3}, "Bi 6p": {"electrons_per_atom": 1.4, "centre_eV": -4.95, "lower_mark_eV": -7.4, "upper_mark_eV": -1.8}, "Pd 4d": {"electrons_per_atom": 8.4, "centre_eV": -3.56, "lower_mark_eV": -7.0, "upper_mark_eV": -1.5}, "O 2p": {"electrons_per_atom": 4.9, "centre_eV": -4.82, "lower_mark_eV": -7.4, "upper_mark_eV": -2.0}}, "states_at_the_fermi_level_per_eV_per_atom": 0.26, "mean_states_per_eV_per_atom_in_ranges_from_the_fermi_level": {"−1.5 to 0 eV": 0.29, "−0.3 to 0 eV": 0.15, "0 to 0.3 eV": 0.29, "0 to 1.5 eV": 0.35}, "shares_at_the_fermi_level_percent": {"Pd 4d": 59, "O 2p": 28, "Bi 6p": 4, "Bi 6s": 1, "the rest": 8}, "states_at_the_fermi_level_per_eV_per_atom_of_its_element": {"Bi 6s": 0.01, "Bi 6p": 0.073, "Pd 4d": 0.53, "O 2p": 0.13}}, "structure": {"cell": {"a": 5.735, "b": 6.07, "c": 6.44, "alpha": 114.6, "beta": 95.96, "gamma": 111.5}, "sites": [["Bi", "2i", 0.3594, 0.7409, 0.6488], ["Pd", "1a", 0, 0, 0], ["Pd", "1b", 0, 0, 0.5], ["Pd", "1c", 0, 0.5, 0], ["Pd", "1e", 0.5, 0.5, 0], ["O", "2i", 0.0172, 0.3676, 0.2445], ["O", "2i", 0.141, 0.8962, 0.2273], ["O", "2i", 0.3355, 0.3615, 0.6462], ["O", "2i", 0.3746, 0.1456, 0.9916]], "relaxed_in": "r²SCAN", "starting_structure": "a calculated one from the Materials Project"}, "ground_state": {"method": "r²SCAN", "program": "our DFT code", "energy_above_hull_meV_per_atom": 0, "magnetic_order": "none"}, "notes_on_the_results": {"notes": ["Within 1.5 eV of the Fermi level the density of states, per eV and atom and averaged over about 0.1 eV, is highest (0.80) at the lower end of that range. Within 1.5 eV of the Fermi level it is lowest (0.065) at −0.65 eV."]}, "run_times": {"this_property": ["Our DFT code, r²SCAN single point with density of states (14 atoms, 7×7×7 k-mesh, 2,184-point k-mesh for the density of states, spin-polarised): 3.4 min on 16 vCPUs (AMD EPYC).", "Our DFT code, r²SCAN single point with density of states (14 atoms, 1,210 k-points, 2,184-point k-mesh for the density of states, spin-polarised): 27 min on 32 vCPUs (Intel Xeon).", "Our DFT code, r²SCAN single point with density of states, with its SCF unconverged (14 atoms, 1,210 k-points, 2,184-point k-mesh for the density of states, spin-polarised): 12 min on 16 vCPUs (AMD EPYC).", "Together these used 19 vCPU-hours."]}}